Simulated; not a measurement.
{"formula": "AgAl8", "space_group": "I4/mmm", "property": "orbital make-up of the electronic states", "method": {"name": "r²SCAN, with Löwdin's projections of the states", "program": "our DFT code", "known_error": "In our tests on 61 crystals, our DFT code and VASP agreed within 0.05 eV on a centre and 1 point on a share nine times in ten, but another choice of orbitals often changes a share by 10 to 60% of itself, and typically moves a centre by 0.1 eV, or by 0.3 for an early metal's d and 0.7 for a metal's p."}, "notes": ["Our DFT code projects the states on free atoms' orbitals, made orthogonal by Löwdin's method, and our own script averages over energy, so counts and shares are approximate.", "A shell's centre is the mean energy of the middle 80% of its filled states, over all its element's atoms, and its marks are the means around their 10% and 90% points. Its count includes its share of the bonds, so a formally empty shell has one too.", "Energies are from the Fermi level, and states are counted down to −12 eV, or −17 for Al 3p. A shell may have gaps between its marks, so its centre is a mean and needn't be a level. Weight in a distant band can pull a mark far out, and the centre too.", "Densities of states are of both spins, and are converged to about 5%, except beside narrow peaks and in dips. Those at the Fermi level are averaged over about 0.1 eV, so beside a steep edge they take in its tail.", "The rest of the states lies in shells that aren't named, such as most elements' outer s, or in no orbital, as between the atoms. Most metals' empty p shells aren't projected on, so their neighbours' counts and shares take in part of that weight."], "values": {"filled_shells": {"Ag 4d": {"electrons_per_atom": 9.7, "centre_eV": -6.09, "lower_mark_eV": -6.9, "upper_mark_eV": -4.4}, "Al 3p": {"electrons_per_atom": 2.1, "centre_eV": -4.45, "lower_mark_eV": -8.9, "upper_mark_eV": -0.8}}, "states_at_the_fermi_level_per_eV_per_atom": 0.32, "mean_states_per_eV_per_atom_in_ranges_from_the_fermi_level": {"−1.5 to 0 eV": 0.36, "−0.3 to 0 eV": 0.35, "0 to 0.3 eV": 0.3, "0 to 1.5 eV": 0.36}, "shares_at_the_fermi_level_percent": {"Al 3p": 64, "Ag 4d": 2, "the rest": 33}, "states_at_the_fermi_level_per_eV_per_atom_of_its_element": {"Ag 4d": 0.064, "Al 3p": 0.23}}, "structure": {"cell": {"a": 8.53, "c": 3.989}, "sites": [["Ag", "2a", 0, 0, 0], ["Al", "8h", 0.3331, 0.3331, 0], ["Al", "8i", 0.3335, 0, 0]], "relaxed_in": "r²SCAN", "starting_structure": "a calculated one from the Alexandria database"}, "ground_state": {"method": "r²SCAN", "program": "our DFT code", "energy_above_hull_meV_per_atom": 35, "magnetic_order": "none"}, "notes_on_the_results": {"notes": ["Within 1.5 eV of the Fermi level the density of states, per eV and atom and averaged over about 0.1 eV, is highest (0.42) at +0.90 eV. Within 1.5 eV of the Fermi level it is lowest (0.27) at +0.30 eV."]}, "run_times": {"this_property": ["Our DFT code, r²SCAN single point with density of states (9 atoms, 10×10×10 k-mesh, 18×18×18 k-mesh for the density of states): 14 s on 16 vCPUs (AMD EPYC)."]}}